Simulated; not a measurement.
{"formula": "CsScO2", "space_group": "I-42d", "property": "Bader charges", "method": {"name": "r²SCAN, with Bader's analysis of the density", "program": "our DFT code", "known_error": "In our tests on over 100 crystals, our DFT code's and VASP's mean charges of an element differed by 0.01 e in the median, and by about 0.3 e at most, in perchlorates, where our DFT code's match a calculation with all the electrons."}, "notes": ["A Bader charge is not an oxidation state: in a salt it's usually smaller, and in an alloy it also counts how the atoms share the space.", "Our own script averages the atoms' charges, and gives any maximum of the density on a bond between two like atoms of a non-metal or metalloid to those atoms.", "The remaining notes are on the crystal's structure and ground state.", "The gap in r²SCAN is typically 20 to 30% too narrow, by our tests."], "values": {"mean_charges_e": {"Cs": 0.82, "Sc": 2.0, "O": -1.41}, "mean_basin_volumes_Å3": {"Cs": 33.9, "Sc": 10.0, "O": 19.5}}, "structure": {"cell": {"a": 6.155, "c": 8.75}, "sites": [["Cs", "4a", 0, 0, 0], ["Sc", "4b", 0, 0, 0.5], ["O", "8d", 0.403, 0.25, 0.125]], "relaxed_in": "r²SCAN", "starting_structure": "a calculated one from the Alexandria database"}, "ground_state": {"method": "r²SCAN", "program": "our DFT code", "energy_above_hull_meV_per_atom": 0, "magnetic_order": "none"}, "run_times": {"this_property": ["Our DFT code, r²SCAN single point with Bader charges (8 atoms, 6×6×6 k-mesh): 7 s on 4 vCPUs (AMD EPYC)."]}}